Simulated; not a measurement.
{"formula": "ScO2", "space_group": "C2/m", "property": "lattice thermal conductivity", "of": {"temperature_K": 600}, "method": {"name": "the phonons' Boltzmann equation with three-phonon, four-phonon and isotope scattering, and wave-like tunnelling between branches, on forces from r²SCAN", "program": "The DFT code, phono3py 4.13 and FourPhonon 1.3, with our own scripts for the force constants", "known_error": "In our test of r²SCAN near 300 K on 44 crystals that are bonded in three dimensions, it lay typically 13% above single crystals' measured values and 50% above polycrystals', and one in ten was off by a factor of 2."}, "notes": ["The conductivity is a mean over directions, for the perfect lattice as it is at 0 K, whether or not that survives to this temperature.", "The force constants were fitted to the forces in 244 randomly displaced supercells, with Born charges found by perturbation theory with r²SCAN.", "The strongest bonds set the cubic forces' share, which says little of a loosely held atom.", "The carriers' medians are weighted by the heat that each mode carries, and that of the free path needn't be the product of the other two. These medians follow whichever modes still carry the heat, so more scattering can raise them.", "Branches are counted from the lowest at each wavevector.", "The phonons' mesh has 1,890 wavevectors, and a listed mode's share of the heat is that of all its equivalent wavevectors together. The modes nearest Γ also stand for the longer waves that the mesh misses, so their shares, and those of the lowest frequencies, depend on the mesh.", "Tunnelling between branches is in the conductivity, and is left out of the shares of the heat and of the medians.", "The grains' walls are taken to scatter every phonon. The values by axis within one grain have the bulk crystal's tunnelling.", "An element's sites are numbered in the order in which the structure lists them.", "Wavevectors q are in the reciprocal axes of the conventional cell.", "The remaining notes are on the crystal's structure and ground state.", "The gap in r²SCAN is typically 20 to 30% too narrow, by our tests."], "structure": {"cell": {"a": 6.569, "b": 3.368, "c": 5.746, "beta": 95.8}, "sites": [["Sc", "4i", 0.1784, 0, 0.2254], ["O", "4i", 0.1426, 0, 0.8536], ["O", "4i", 0.4012, 0, 0.5452]], "relaxed_in": "r²SCAN", "starting_structure": "a calculated one from the Open Quantum Materials Database"}, "values": {"conductivity_W_per_m_K": 11, "conductivity_by_axis_W_per_m_K": {"a": 12, "b": 11, "c": 10}, "isotopically_pure_conductivity_W_per_m_K": 11, "conductivity_in_100_nm_grains_W_per_m_K": 8.9, "conductivity_by_axis_within_one_100_nm_grain_W_per_m_K": {"a": 9.5, "b": 8.9, "c": 8.2}, "frequency_below_which_heat_is_carried_in_100_nm_grains_cm-1": {"50%": 174, "90%": 348}, "percent_of_heat_by_the_lowest_three_branches_in_100_nm_grains": 69, "lattice_thermal_diffusivity_mm2_per_s": 3.0, "isochoric_heat_capacity_MJ_per_m3_K": 3.6, "heat_carriers": {"median_free_path_nm": 10, "median_speed_km_per_s": 4.4, "median_lifetime_ps": 2.3, "percent_of_heat_capacity_that_carries_half_the_heat": 2.7}, "frequency_below_which_heat_is_carried_cm-1": {"50%": 152, "90%": 331}, "percent_of_heat_by_frequency_cm-1": {"0 to 50": 8, "50 to 100": 22, "100 to 150": 20, "150 to 200": 17, "200 to 250": 12, "250 to 300": 8, "300 to 350": 6, "350 to 400": 3, "over 400": 4}, "percent_of_heat_by_branch": {"1": 23, "2": 27, "3": 24, "4": 6, "5": 6, "6": 3, "7 to 18": 11}, "modes_that_carry_the_most_heat": [{"branch": 3, "at": "q = (0, 1/15, 0)", "equivalent_wavevectors": 2, "frequency_cm-1": 54, "speed_km_per_s": 8.1, "lifetime_ps": 22, "percent_of_heat": 1.7}, {"branch": 3, "at": "q = (0, 1/15, 1/9)", "equivalent_wavevectors": 4, "frequency_cm-1": 81, "speed_km_per_s": 8.7, "lifetime_ps": 9.1, "percent_of_heat": 1.4}, {"branch": 3, "at": "q = (0, 0, 1/9)", "equivalent_wavevectors": 2, "frequency_cm-1": 53, "speed_km_per_s": 8.2, "lifetime_ps": 16, "percent_of_heat": 1.2}, {"branch": 3, "at": "q = (1/7, 0, 0)", "equivalent_wavevectors": 2, "frequency_cm-1": 68, "speed_km_per_s": 9.5, "lifetime_ps": 10, "percent_of_heat": 1.2}, {"branch": 3, "at": "q = (1/7, 1/15, 0)", "equivalent_wavevectors": 4, "frequency_cm-1": 86, "speed_km_per_s": 8.6, "lifetime_ps": 7.2, "percent_of_heat": 1.1}, {"branch": 2, "at": "q = (0, 1/15, 0)", "equivalent_wavevectors": 2, "frequency_cm-1": 37, "speed_km_per_s": 5.5, "lifetime_ps": 29, "percent_of_heat": 1.1}, {"branch": 1, "at": "q = (1/7, 0, 0)", "equivalent_wavevectors": 2, "frequency_cm-1": 34, "speed_km_per_s": 4.7, "lifetime_ps": 35, "percent_of_heat": 1.0}, {"branch": 2, "at": "q = (1/7, 1/15, 0)", "equivalent_wavevectors": 4, "frequency_cm-1": 57, "speed_km_per_s": 5.8, "lifetime_ps": 13, "percent_of_heat": 1.0}], "heat_capacity_weighted_anharmonic_linewidth_percent_of_frequency": 2.1, "cubic_forces_at_classical_thermal_displacements_percent_of_harmonic": 23, "four_phonon_percent_of_heat_carrying_phonons_scattering": 8, "tunnelling_percent_of_conductivity": 4}, "ground_state": {"method": "r²SCAN", "program": "dft", "energy_above_hull_meV_per_atom": 77, "magnetic_order": "none"}, "notes_on_the_results": {"notes": ["The conductivity would be 10% higher without four-phonon scattering, and 1% lower in the relaxation-time approximation.", "Our own correction for the longest sound waves, which phono3py's mesh samples poorly, gives 8% of the conductivity.", "Tunnelling isn't calculated again for the mean values without four-phonon scattering, with one isotope of each element and in grains, but is held at 0.48 W/(m K).", "By the fitted force constants, the lowest optical mode at Γ is 198 cm⁻¹, moving the atoms mostly along b, with 85% of its kinetic energy on Sc and 15% on O; and the lowest mode of the waves that double the cell, at q = (0, 0, 1/2), is 129 cm⁻¹, moving the atoms mostly along b, with 74% of its kinetic energy on Sc and 26% on O (21% on O1).", "A separate calculation of its harmonic spectrum, by frozen waves, found no imaginary mode at its own wavevectors."]}, "run_times": {"this_property": ["Drawing of randomly displaced supercells: 2 s on 4 vCPUs (AMD EPYC).", "r²SCAN single point, 248 runs: from 4 s (18 atoms, 2×2×2 k-mesh) to 24 s (30 atoms, 16 k-points) on 4 vCPUs (AMD EPYC), summing to 37 min.", "r²SCAN DFPT permittivity and Born charges with their ground state (6 atoms, 160 k-points, further k-points of its own for the field's response): 22 s on 4 vCPUs (AMD EPYC 7R43).", "phono3py and FourPhonon, phonon Boltzmann transport with three-phonon scattering and randomly sampled four-phonon processes, after a fit of force constants to given forces (6 atoms, 1,890 three-phonon q-points): 5.8 min on 16 vCPUs (AMD EPYC).", "Together these used 4.1 vCPU-hours."]}}